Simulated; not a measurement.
{"formula": "Co2RhPd", "space_group": "P4/mmm", "property": "magnetic ground state among collinear orders", "method": {"name": "r²SCAN", "program": "dft", "known_error": "On metals of V to Ni other than oxides and halides in our tests, it told rightly whether a magnet has a net moment or is an antiferromagnet in 82 of 96, made strong magnets' net moments 14% too large on average, and gave moments to 13 of 22 that have no magnetic order. Its competing phases and elements may have used any of our builds. Put on one zero, their energies agreed within 0.13 meV per atom in nine of ten, but about one magnetic run in fifty ended in another state."}, "notes": ["The moments are spins alone, and a site's is that within a sphere whose radius is about 0.4 of its atom's shortest bond.", "Moments that are too large can reverse the polarisation's sign, as they do in iron.", "r²SCAN puts the magnetic metals Cr, Fe and Co too low in energy beside many of their compounds, so one that has been made can seem unstable, most of all where that element is among its competing phases.", "In our tests r²SCAN made most magnetic metals' net moments too large, a few by over half. A weak moment can be several times too large, and even a large one may not be real."], "caution": "Some of these results are doubtful; see the notes after them.", "values": {"magnetic_order": "ferromagnetic", "kind_of_order_is_decided_in_this_method": true, "net_moment_μB_per_formula_unit": 5.53, "magnetisation_T": 1.24, "site_moments_μB": {"Co": 2.24, "Rh": 0.94, "Pd": 0.36}, "spin_polarisation_at_fermi_level_percent": -60, "list_of_orders": [{"order": "parallel spins", "energy_meV_per_magnetic_atom": 0}, {"order": "spins opposed in none of the Co–Rh pairs at 2.59 Å, none of the Co–Co pairs at 2.69 Å and all at 3.70 Å", "energy_meV_per_magnetic_atom": 45}, {"order": "spins opposed in half of the Co–Co pairs at 2.69 Å and none at 3.70 Å (no moment on Rh)", "energy_meV_per_magnetic_atom": 136}]}, "structure": {"cell": {"a": 2.685, "c": 7.217}, "sites": [["Co", "2g", 0, 0, 0.2437], ["Rh", "1c", 0.5, 0.5, 0], ["Pd", "1d", 0.5, 0.5, 0.5]], "relaxed_in": "r²SCAN", "starting_structure": "a calculated one from the Alexandria database"}, "ground_state": {"method": "r²SCAN", "program": "dft", "energy_above_hull_meV_per_atom": 49}, "notes_on_the_results": {"notes": ["By their coarse meshes of k-points, the list's energies can be several meV off.", "The polarisation is averaged over about 0.1 eV, and is negative since it favours the minority spin.", "This is the lowest state found from 16 collinear starts. The list's distances and energies, per Co, are from rougher runs with fewer k-points, on the structure relaxed from parallel spins. With the two compared states relaxed and with the full k-points, the best other state lies 45 meV per Co higher. The list leaves out further states, from +145 up.", "The ground state leaves out spin–orbit coupling, which is strong on Rh, and can change or remove the moments, and with them the order and any gap."]}}